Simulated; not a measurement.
{"formula": "IrPdAl2", "space_group": "P4/mmm", "property": "plasma frequency and Fermi velocity", "method": {"name": "r²SCAN", "program": "The DFT code and BoltzTraP2 26.3.1", "known_error": "In our tests on 28 metals, its plasma frequencies missed the measured ones by 13% in the median and were mostly too high, most of all in the magnets Fe and FeSn, at 1.7 and 2.6 times the measured."}, "notes": ["BoltzTraP2 interpolated the bands from 336 irreducible k-points. The sums over the Fermi surface are at 300 K, without spin–orbit coupling. The plasma frequency is Drude's, unscreened. All electrons are taken to have one mean free path λ, which isn't calculated. Correlations that make electrons heavier are left out."], "values": {"plasma_frequency_eV": 6.66, "rms_fermi_velocity_1e5_m_per_s": 8.89, "resistivity_times_mean_free_path_1e-16_ohm_m2": 10.3, "lowest_plasma_frequency_eV": 5.28, "highest_plasma_frequency_eV": 7.25, "resistivity_times_mean_free_path_along_best_axis_1e-16_ohm_m2": 8.71, "resistivity_times_mean_free_path_along_worst_axis_1e-16_ohm_m2": 16.4}, "structure": {"cell": {"a": 4.336, "c": 2.938}, "sites": [["Ir", "1a", 0, 0, 0], ["Pd", "1c", 0.5, 0.5, 0], ["Al", "2e", 0, 0.5, 0.5]], "relaxed_in": "r²SCAN", "starting_structure": "a calculated one from the Alexandria database"}, "ground_state": {"method": "r²SCAN", "program": "dft", "energy_above_hull_meV_per_atom": 50, "magnetic_order": "none"}, "notes_on_the_results": {"notes": ["The plasma frequency is 7.25 eV in the ab plane and 5.28 along c, with a root mean square of 6.66. On their own k-mesh, these sums have 0.30 states per eV and atom at the Fermi level.", "The resistivity times λ is 8.71 × 10⁻¹⁶ Ω m² in the ab plane and 16.4 along c, with a harmonic mean of 10.3."]}, "run_times": {"this_property": ["r²SCAN single point with band energies, 3 runs (4 atoms, 784 k-points): from 7 s (bands at 135 k-points) to 8 s (bands at 320 k-points) on 4 vCPUs (AMD EPYC), summing to 22 s.", "BoltzTraP2, band interpolation and Boltzmann transport, 2 runs (4 atoms, 3 bands): 9 s (336 irreducible k-points) and 11 s (135 irreducible k-points) on 4 vCPUs (Intel Xeon).", "Together these used 2.8 vCPU-minutes."]}}